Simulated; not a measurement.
{"formula": "KSr2AcSe4", "space_group": "P2/m", "property": "refractive index and optical absorption", "method": {"name": "r²SCAN+rVV10 by independent particles, moved to HSE06's gap, without excitons, local fields, phonons or spin–orbit coupling", "program": "dft", "known_error": "In our tests on 54 crystals with direct gaps over 1.2 eV, it missed the refractive index measured below the gap by 3% on average, while Abbe numbers were about a quarter too high, and absorption near the edge was often only half the measured."}, "notes": ["The onsets share the error of HSE06's gap. In our tests on 150 semiconductors to which it gave 1 to 4 eV, HSE06 missed the measured gap by 0.3 eV on average, and was up to about 1 eV too narrow in ionic ones.", "The remaining notes are on the crystal's structure and ground state.", "The gap in r²SCAN+rVV10 is typically 20 to 30% too narrow, by our tests.", "With spin–orbit coupling a gap in r²SCAN+rVV10 is usually too narrow, so it needn't be nearer the real one than the gap without."], "caution": "Some of these results are doubtful; see the notes after them.", "values": {"refractive_index_at_long_wavelengths": 2.21, "electronic_permittivity": 4.88, "refractive_index_at_589_nm": 2.33, "refractive_index_at_589_nm_by_polarisation": {"at 40° from c": 2.3, "along b": 2.33, "at 22° from a": 2.37}, "birefringence_at_long_wavelengths": 0.058, "birefringence_at_589_nm": 0.074, "abbe_number": null, "onset_of_direct_absorption_at_1_per_μm_eV": 3.25, "onset_above_band_gap_eV": 0.88, "onset_of_direct_absorption_at_10_per_μm_eV": 3.51, "direct_absorption_at_589_nm_per_μm": 0, "efficiency_of_an_ideal_solar_cell_0.5_μm_thick_by_direct_absorption_percent": 4.0}, "structure": {"cell": {"a": 7.709, "b": 4.484, "c": 7.722, "beta": 108.71}, "sites": [["K", "1a", 0, 0, 0], ["Sr", "1e", 0.5, 0.5, 0], ["Sr", "1g", 0.5, 0, 0.5], ["Ac", "1f", 0, 0.5, 0.5], ["Se", "2m", 0.2511, 0, 0.743], ["Se", "2n", 0.2599, 0.5, 0.2654]], "relaxed_in": "r²SCAN+rVV10", "starting_structure": "a calculated one from the Alexandria database"}, "ground_state": {"method": "r²SCAN+rVV10", "program": "dft", "energy_above_hull_meV_per_atom": 38, "magnetic_order": "none"}, "notes_on_the_results": {"notes": ["Every transition is moved up by 0.46 eV, which makes the least direct gap 2.36 eV, as in HSE06. That is also its band gap.", "The transition across r²SCAN+rVV10's least direct gap, at Γ, is weak: its Kane energy 2|p|²/m is 0.12 eV, as a mean over polarisations. That is summed over the 2 transitions within about 0.03 eV of the lowest. The first transition at that point whose mean Kane energy is 1 eV or more lies 1.00 eV higher.", "Direct absorption that is under 1 per μm, but can still matter in a thick piece, begins at the least direct gap of 2.36 eV.", "Some polarisation reaches 1 per μm at 3.20 eV, and at 3.36 eV all of them do, a spread of 0.17 eV. The first polarisation lies along b and the last at 27° from c, 90° apart.", "Up to 9 eV, the mean ε₂, smoothed by 0.1 eV, has a peak of 7.6 at 6.6 eV.", "The mean index rises by 0.1100 from 656 to 486 nm, for an Abbe number of 12.1, which doesn't count, since the crystal absorbs at or near those wavelengths.", "Sunlight (AM1.5G) offers 8.0 mA/cm² above the band gap of 2.36 eV, of which a film 500 nm thick on a mirror, with no reflection at its front, absorbs 2.2. With only the radiative loss of a perfect absorber with that gap, a film's efficiency would be 4.0%.", "Spin–orbit coupling, which is left out, narrows the least direct gap by 0.11 eV, and may move the onsets by as much."]}, "run_times": {"this_property": ["HSE06 single point with band energies (8 atoms, 45 k-points, bands at 5 k-points): 29 s on 16 vCPUs (Intel Xeon).", "r²SCAN+rVV10 single point with independent-particle optics, 2 runs (8 atoms, 80 k-points): 57 s (1 k-point for the optics, 38 empty bands) and 13 min (67 empty bands, k·p interpolation between the k-points) on 4 vCPUs (Intel Xeon).", "Together these used 64 vCPU-minutes."]}}